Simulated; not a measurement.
{"formula": "Ag4Au5Sn", "space_group": "P4/mmm", "property": "Mössbauer parameters", "of": {"nucleus": "197Au"}, "method": {"name": "r²SCAN", "program": "dft", "known_error": "Those of linear gold(I) were 11 to 38% too small, and those of square-planar gold(III) up to 1.9 mm/s off, most of all where the measured one is near zero."}, "notes": ["Spin–orbit coupling is left out, which can move the gradients at and beside Au and Sn. In our tests it moved some heavy elements' by next to nothing, and Bi's in Bi₂Se₃ by over half."], "caution": "Some of these results are doubtful; see the notes after them.", "values": {"sites": {"Au1": {"isomer_shift_mm_per_s": null, "quadrupole_splitting_mm_per_s": -1.36, "Vzz_1e21_V_per_m2": -12.8, "asymmetry": 0, "Vzz_axis": "along c (towards a neighbouring Au)"}, "Au2": {"isomer_shift_mm_per_s": null, "quadrupole_splitting_mm_per_s": -1.15, "Vzz_1e21_V_per_m2": -10.8, "asymmetry": 0, "Vzz_axis": "along c (towards a neighbouring Au)"}, "Au3": {"isomer_shift_mm_per_s": null, "quadrupole_splitting_mm_per_s": -1.11, "Vzz_1e21_V_per_m2": -10.4, "asymmetry": 0, "Vzz_axis": "along c (towards a neighbouring Au)"}}}, "structure": {"cell": {"a": 3.552, "c": 14.538}, "sites": [["Ag", "2g", 0, 0, 0.098], ["Ag", "2g", 0, 0, 0.2934], ["Au", "1c", 0.5, 0.5, 0], ["Au", "2h", 0.5, 0.5, 0.195], ["Au", "2h", 0.5, 0.5, 0.3922], ["Sn", "1b", 0, 0, 0.5]], "relaxed_in": "r²SCAN", "starting_structure": "a calculated one from the Alexandria database"}, "ground_state": {"method": "r²SCAN", "program": "dft", "energy_above_hull_meV_per_atom": 58, "magnetic_order": "none"}, "notes_on_the_results": {"notes": ["The parameters are for atoms at rest. Velocities are for the γ ray of 77.3 keV. The splitting has the sign of eQVzz, for the ground level's tabulated quadrupole moment Q of +547 mb (Stone, IAEA, INDC(NDS)-0833, 2021). A site's number counts its element's sites in the structure's order.", "At Au1 the isomer shift comes out as +1.05 mm/s.", "At Au2 the isomer shift comes out as +0.90 mm/s.", "At Au3 the isomer shift comes out as +1.96 mm/s.", "At Au3, a coarser mesh of k-points changes the quadrupole splitting by 0.07 mm/s.", "By Löwdin's projections in the DFT code, Au1's d orbitals hold 9.81 electrons, and dxy + dx²−y² − (dxz + dyz)/2 − dz² is +0.03, with z along the axis of Vzz; Au2's d orbitals hold 9.80 electrons, and dxy + dx²−y² − (dxz + dyz)/2 − dz² is +0.03, with z along the axis of Vzz; Au3's d orbitals hold 9.72 electrons, and dxy + dx²−y² − (dxz + dyz)/2 − dz² is +0.01, with z along the axis of Vzz. These counts move charge from anions to cations, so they compare only between sites with like neighbours, and to about 0.03 electron. A positive imbalance makes Vzz more positive, but uneven p orbitals, which aren't counted, often outweigh it.", "The isomer shift is against a source in Pt, from the density at the nucleus by a straight line that is fitted to the measured shifts of 12 sites. It misses those by nearly a fifth of their range, so the shift isn't given as a value."]}, "run_times": {"this_property": ["r²SCAN single point with electric field gradients (10 atoms, 2,048 k-points): 60 s on 4 vCPUs (Intel Xeon).", "r²SCAN single point with electric field gradients on a coarser k-mesh as a check (10 atoms, 972 k-points): 31 s on 4 vCPUs (Intel Xeon).", "r²SCAN single point (10 atoms, 484 k-points): 32 s on 4 vCPUs (AMD EPYC).", "Together these used 8.2 vCPU-minutes."]}}